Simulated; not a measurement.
{"material": "SnSe₂ on MoSeTe", "family": "stacked monolayers of unlike semiconductors", "design": {"first": "MoSeTe", "second": "SnSe2"}, "what": "The band offsets of one monolayer on another. The barrier for an electron is the second sheet's conduction edge less the first's, and for a hole the first's valence edge less the second's. Where a sheet's two faces are of different elements, the one named last faces the other sheet. A polar sheet's free structure may be given either way up. No sheet's stability was tested. Structures are Cartesian, in Å.", "method": "Each free sheet is relaxed in r²SCAN+rVV10 within its structure type, after a rough relaxation in PBEsol. Its band edges against the vacuum are HSE06's, with r²SCAN's shift by spin–orbit coupling. A slightly strained common cell, relaxed in r²SCAN+rVV10, adds the dipole that joining makes. It stands for a twisted or incommensurate stack, on which the spacing and binding depend. The sheets' mixing of states and screening of each other are left out, as are excitons, and an alloy is one ordered cell. All is in VASP, without spin polarisation.", "check_against_measurements": {"summary": "No barrier for electrons was scored against a measurement in this family. Five between dichalcogenides of Mo, W or Pt were missed by 0.07 eV on average (Baranowski 2017, Li 2021, Catanzaro 2023, Zhao 2024, Zhang 2025). The one that was found for another sheet, from MoS₂ into BN, is converted from two measurements for holes that disagree (Xing 2020, Huberich 2026), and the calculation is 1.3 eV under their mean. The barrier for holes failed its check, mostly through doubtful measurements that it missed by up to 2.8 eV, as from WSe₂ into SnS₂ (Zribi 2019). It was 0.4 to 0.5 eV too small into BN from three dichalcogenides (Ulstrup 2019, Sushko 2020, Magorrian 2022), and 0.4 too large from MoSe₂ into PbI₂ (Xiao 2020). From WS₂ into GaS it is 0.97 eV, against 0.58 for stoichiometric GaS and 0.92 for a sulphur-poor film (Lu 2021). The least change below is a guess from those misses. No binding energy was checked.", "properties": {"barrier for electrons": {"bar": "unchecked", "least_change_taken_as_resolved": "0.6 eV"}}, "failed": {"barrier for holes": "an error in a change of 1.12 eV, against a bar of 0.35 and 1.07 for predicting no change, mostly through three doubtful measurements among nine"}}, "caution": "Some of these results are doubtful; see the notes after them.", "first": {"name": "MoSeTe", "formula": "MoTeSe", "structure_type": "trigonal prisms, like MoS₂", "edges_against_the_facing_vacuum_eV": {"r2SCAN": {"valence": -4.926, "conduction": -3.547}, "HSE06": {"valence": -5.104, "conduction": -3.388}, "HSE06_with_spin_orbit_shift": {"valence": -4.988, "conduction": -3.395}}, "edges_in_this_cell's_zone": ["K", "K"], "gap_eV": 1.592, "least_direct_gap_eV": 1.592, "vacuum_rise_from_far_to_facing_side_eV": -0.82, "before_relaxing": {"symbols": ["Se", "Mo", "Te"], "cell": [[3.3536, 0.0, 0.0], [-1.6768, 2.904303, 0.0], [0.0, 0.0, 17.613473]], "positions": [[-0.0, 1.936202, 7.0], [0.0, 0.0, 8.674731], [-0.0, 1.936202, 10.613473]]}, "relaxed": {"symbols": ["Se", "Mo", "Te"], "cell": [[3.423682, 0.0, 0.0], [-1.711841, 2.964995, 0.0], [0.0, 0.0, 17.458476]], "positions": [[-0.0, 1.976664, 7.0], [-0.0, 0.0, 8.606471], [-0.0, 1.976664, 10.458476]]}}, "second": {"name": "SnSe2", "formula": "SnSe2", "structure_type": "octahedra, like CdI₂", "edges_against_the_facing_vacuum_eV": {"r2SCAN": {"valence": -6.34, "conduction": -5.214}, "HSE06": {"valence": -6.574, "conduction": -5.08}, "HSE06_with_spin_orbit_shift": {"valence": -6.52, "conduction": -5.068}}, "edges_in_this_cell's_zone": ["Γ", "M"], "gap_eV": 1.452, "least_direct_gap_eV": 1.83, "vacuum_rise_from_far_to_facing_side_eV": -0.0, "before_relaxing": {"symbols": ["Se", "Sn", "Se"], "cell": [[3.7037, 0.0, 0.0], [-1.85185, 3.207498, 0.0], [0.0, 0.0, 16.922763]], "positions": [[-0.0, 2.138332, 7.0], [0.0, 0.0, 8.461381], [1.85185, 1.069166, 9.922763]]}, "relaxed": {"symbols": ["Se", "Sn", "Se"], "cell": [[3.819432, 0.0, 0.0], [-1.909716, 3.307725, 0.0], [0.0, 0.0, 17.158352]], "positions": [[-0.0, 2.20515, 7.0], [-0.0, 0.0, 8.579176], [1.909716, 1.102575, 10.158352]]}}, "alignment": "type II or III, which this method doesn't settle. In the free sheets the conduction edge of SnSe₂ is 0.08 eV below the valence edge of MoSeTe, and with the dipole it is 0.35 eV above", "barriers_from_first_into_second_eV": {"electron": -1.239, "hole": 1.098}, "stack": {"principal_strains": [[-0.008, -0.008], [0.0082, 0.0082]], "spacing_A": 3.676, "rigid_binding_meV_per_A2": 15.27, "rise_of_second_sheet_by_the_dipole_eV": 0.434, "before_relaxing": {"symbols": ["Se", "Mo", "Te", "Se", "Mo", "Te", "Se", "Mo", "Te", "Se", "Mo", "Te", "Se", "Mo", "Te", "Se", "Mo", "Te", "Se", "Mo", "Te", "Se", "Mo", "Te", "Se", "Mo", "Te", "Se", "Sn", "Se", "Se", "Sn", "Se", "Se", "Sn", "Se", "Se", "Sn", "Se", "Se", "Sn", "Se", "Se", "Sn", "Se", "Se", "Sn", "Se"], "cell": [[10.188494, 0.0, 0.0], [-5.094247, 8.823493, 0.0], [0.0, 0.0, 24.045828]], "positions": [[-0.0, 1.960777, 7.0], [0.0, 0.0, 8.606471], [-0.0, 1.960777, 10.458476], [-1.698082, 4.901941, 7.0], [-1.698082, 2.941164, 8.606471], [-1.698082, 4.901941, 10.458476], [-3.396165, 7.843106, 7.0], [-3.396165, 5.882329, 8.606471], [-3.396165, 7.843106, 10.458476], [3.396165, 1.960777, 7.0], [3.396165, 0.0, 8.606471], [3.396165, 1.960777, 10.458476], [1.698082, 4.901941, 7.0], [1.698082, 2.941164, 8.606471], [1.698082, 4.901941, 10.458476], [-0.0, 7.843106, 7.0], [-0.0, 5.882329, 8.606471], [-0.0, 7.843106, 10.458476], [6.792329, 1.960777, 7.0], [6.792329, 0.0, 8.606471], [6.792329, 1.960777, 10.458476], [5.094247, 4.901941, 7.0], [5.094247, 2.941164, 8.606471], [5.094247, 4.901941, 10.458476], [3.396164, 7.843106, 7.0], [3.396165, 5.882329, 8.606471], [3.396164, 7.843106, 10.458476], [5.404247, 3.111164, 17.045828], [6.131996, 5.211996, 15.466652], [3.948748, 4.79183, 13.887476], [1.037749, 8.153161, 17.045828], [6.859746, 1.430499, 15.466652], [4.676497, 1.010333, 13.887476], [1.765499, 4.371664, 17.045828], [2.493249, 6.472495, 15.466652], [0.31, 6.052329, 13.887476], [2.493249, 0.590166, 17.045828], [3.220998, 2.690998, 15.466652], [1.03775, 2.270832, 13.887476], [-1.873249, 5.632163, 17.045828], [-1.145499, 7.732994, 15.466652], [-3.328748, 7.312828, 13.887476], [9.042995, 1.850665, 17.045828], [-0.41775, 3.951497, 15.466652], [7.587496, 3.531331, 13.887476], [4.676497, 6.892662, 17.045828], [0.31, 0.17, 15.466652], [3.220998, 8.573327, 13.887476]]}, "relaxed": {"symbols": ["Se", "Mo", "Te", "Se", "Mo", "Te", "Se", "Mo", "Te", "Se", "Mo", "Te", "Se", "Mo", "Te", "Se", "Mo", "Te", "Se", "Mo", "Te", "Se", "Mo", "Te", "Se", "Mo", "Te", "Se", "Sn", "Se", "Se", "Sn", "Se", "Se", "Sn", "Se", "Se", "Sn", "Se", "Se", "Sn", "Se", "Se", "Sn", "Se", "Se", "Sn", "Se"], "cell": [[10.188494, 0.0, 0.0], [-5.094247, 8.823493, 0.0], [0.0, 0.0, 24.30699]], "positions": [[-0.000958, 1.961786, 7.00131], [-0.001554, 0.000374, 8.613307], [-0.005928, 1.959111, 10.482468], [-1.697062, 4.902324, 7.002643], [-1.700497, 2.942012, 8.619556], [-1.696729, 4.905132, 10.488586], [-3.395404, 7.843737, 7.0], [6.794298, 5.883067, 8.616357], [-3.396825, 7.848056, 10.473995], [3.396017, 1.961549, 7.001742], [3.397839, 0.002463, 8.617378], [3.393453, 1.962762, 10.487342], [1.697704, 4.901443, 7.003205], [1.696809, 2.940964, 8.619786], [1.699106, 4.900118, 10.489978], [0.000376, 7.842897, 7.002169], [0.001038, 5.882872, 8.621403], [0.000309, 7.843707, 10.488613], [6.792041, 1.960676, 7.001868], [6.791799, -0.000444, 8.618597], [6.791963, 1.958621, 10.488226], [5.095061, 4.901217, 7.001124], [5.094652, 2.940399, 8.619585], [5.099901, 4.902926, 10.482724], [3.39545, 7.842065, 7.000423], [3.397245, 5.879031, 8.617125], [3.397995, 7.837176, 10.47702], [5.402329, 3.111637, 17.302699], [6.132988, 5.212593, 15.737826], [3.94345, 4.793995, 14.160133], [1.038116, 8.151893, 17.305107], [6.860021, 1.430307, 15.737395], [4.678136, 1.008497, 14.158383], [1.764472, 4.372572, 17.306755], [2.492375, 6.470512, 15.738161], [0.305905, 6.051673, 14.155839], [2.493511, 0.58919, 17.304807], [3.219142, 2.691138, 15.736592], [1.045784, 2.272588, 14.160919], [-1.872842, 5.631474, 17.30699], [-1.143934, 7.731942, 15.738521], [-3.329085, 7.306411, 14.166879], [9.044851, 1.851942, 17.306345], [-0.418072, 3.953004, 15.738143], [7.588305, 3.528905, 14.157861], [4.676091, 6.89274, 17.305459], [0.309788, 0.170744, 15.740343], [3.219754, 8.580561, 14.165257]]}}, "notes_on_the_results": {"warnings": ["Whatever its alignment is said to be, the junction has next to no gap, by HSE06's or r²SCAN's edges or at the k-points of the strained stack. Electrons can then cross between the sheets, which the stack's coarse k-mesh counts badly, so the dipole, the barriers and the type of alignment are unreliable."]}, "run_times": ["r²SCAN+rVV10 relaxation of a free sheet in VASP, on 9×9 k-points (3 atoms): 276 s on 16 vCPUs (Intel Xeon).", "r²SCAN and HSE06 bands of a free sheet in VASP, on 18×18 k-points (3 atoms): 312 s on 16 vCPUs (Intel Xeon).", "r²SCAN bands of a free sheet with spin–orbit coupling in VASP, on 36×36 k-points (3 atoms): 416 s on 16 vCPUs (Intel Xeon).", "r²SCAN+rVV10 relaxation of a free sheet in VASP, on 8×8 k-points (3 atoms): 211 s on 16 vCPUs (AMD EPYC).", "r²SCAN and HSE06 bands of a free sheet in VASP, on 12×12 k-points (3 atoms): 139 s on 16 vCPUs (Intel Xeon).", "r²SCAN bands of a free sheet with spin–orbit coupling in VASP, on 24×24 k-points (3 atoms): 206 s on 16 vCPUs (AMD EPYC).", "r²SCAN+rVV10 search for the stack's spacing in VASP, on 2×2 k-points (48 atoms): 1,836 s on 16 vCPUs (AMD EPYC).", "r²SCAN+rVV10 relaxation of the stack in VASP, on 2×2 k-points (48 atoms): 2,048 s on 16 vCPUs (AMD EPYC).", "r²SCAN+rVV10 energy and dipole of the stack in VASP, on 2×2 k-points (48 atoms): 858 s on 16 vCPUs (AMD EPYC).", "r²SCAN+rVV10 energy and dipole of the stack's lower sheet in VASP, on 2×2 k-points (27 atoms): 515 s on 16 vCPUs (AMD EPYC).", "r²SCAN+rVV10 energy and dipole of the stack's upper sheet in VASP, on 2×2 k-points (21 atoms): 373 s on 16 vCPUs (AMD EPYC)."]}